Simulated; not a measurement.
{"formula": "Ga7AlAs8", "space_group": "F-43m", "property": "electronic permittivity and Born charges", "method": {"name": "HSE06 perturbation theory, with the ions held, on the structure from r²SCAN", "program": "dft", "known_error": "In our tests of HSE06 on 19 crystals without moments, the electronic permittivity was typically 2% from the measured one, and at worst 35% too low."}, "notes": ["The structure's stability wasn't tested in HSE06."], "caution": "Some of these results are doubtful; see the notes after them.", "structure": {"cell": {"a": 11.337}, "sites": [["Ga", "4a", 0, 0, 0], ["Ga", "24g", 0.0002, 0.25, 0.25], ["Al", "4b", 0.5, 0.5, 0.5], ["As", "16e", 0.3751, 0.3751, 0.3751], ["As", "16e", 0.875, 0.875, 0.875]], "relaxed_in": "r²SCAN", "starting_structure": "an ordered model of a disordered alloy, made by putting other elements into a structure from the Materials Project or the Crystallography Open Database and relaxing it with the learned potential PET-OMat"}, "values": {"electronic_permittivity": null, "refractive_index": null, "principal_refractive_indices": null, "birefringence": null, "reflectance_below_the_gap": null, "electronic_polarisability_Å3_per_formula_unit": null, "electronic_permittivity_tensor": null, "born_charges_e": null}, "ground_state": {"method": "r²SCAN", "program": "dft", "energy_above_hull_meV_per_atom": 1, "magnetic_order": "none"}, "notes_on_the_results": {"notes": ["The numbers that follow are only as calculated, and are too unsure to count as results. The response to a field didn't converge with the k-points of our usual mesh, and no finer one was run. The DFT code puts the error of ε∞ at 0.9.", "Electronic permittivity ε∞, with the ions held: 10.48. Well below the gap and above the vibrations, the mean gives a refractive index of 3.238.", "Born charges in e, as means over directions: Ga1 +2.14, Ga2 +2.19, Al +2.02, As1 −2.17, As2 −2.16.", "Where the gap without exact exchange is narrow or closed, as it is here, HSE06's electronic permittivity can be far off.", "The remaining notes are on the crystal's structure and ground state.", "At its size, the gap in r²SCAN is typically 20 to 40% too narrow, by our tests, and can be under half the real one."]}, "run_times": {"this_property": ["HSE06 single point (16 atoms, 3×3×3 k-mesh): 25 s on 16 vCPUs (AMD EPYC).", "HSE06 DFPT permittivity and Born charges with their ground state (16 atoms, 3×3×3 k-mesh, 6×6×6 k-mesh for the field's response in a reduced basis, 2×2×2 k-mesh for the exact exchange in that response): 9.1 min on 32 vCPUs (AMD EPYC).", "Together these used 5.0 vCPU-hours."]}}